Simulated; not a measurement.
{"formula": "NaTlTiF6", "space_group": "P312", "property": "spin–orbit splittings at the band edges", "method": {"name": "r²SCAN with spin–orbit coupling", "program": "dft", "known_error": "In our tests on 11 semiconductors with no atom heavier than tellurium, r²SCAN's split-off energies were typically 5% under the measured ones (in Carrier and Wei, arXiv:cond-mat/0403409), while its gaps are usually too narrow, and its spin splittings have had only one test against measurement (Sakano et al., arXiv:1205.3005)."}, "notes": ["The bands, and so the gap, were made self-consistent with spin–orbit coupling, with no atom moved.", "Coordinates of k are in the reciprocal axes of the conventional cell.", "The remaining notes are on the crystal's structure and ground state.", "The gap of a halide in r²SCAN is typically 25 to 35% too narrow, by our tests."], "structure": {"cell": {"a": 5.678, "c": 5.662}, "sites": [["Na", "1a", 0, 0, 0], ["Tl", "1d", "1/3", "2/3", 0.5], ["Ti", "1e", "2/3", "1/3", 0], ["F", "6l", 0.3855, 0.0726, 0.811]], "relaxed_in": "r²SCAN", "starting_structure": "a calculated one from the Alexandria database"}, "values": {"r²SCAN_gap_without_the_coupling_eV": 3.93, "r²SCAN_gap_with_the_coupling_eV": 3.91, "valence_top_at": "A", "conduction_bottom_at": "near k = (0.46, 0.08, 0.46)", "valence_spin_splitting_meV": 0, "valence_spin_splitting_coefficient_α_eV_Å": "under 0.05", "conduction_spin_splitting_meV": 8, "conduction_spin_splitting_coefficient_α_eV_Å": "under 0.05"}, "ground_state": {"method": "r²SCAN", "program": "dft", "energy_above_hull_meV_per_atom": 22, "magnetic_order": "none"}, "notes_on_the_results": {"notes": ["Without the coupling, the conduction edge at L has three levels within 124 meV. With it, the second pair of levels there lies 104 meV higher than the first, and the third 141 meV higher. The closest fit to one threefold level has a split-off energy of 56 meV. That doesn't count as a value, since unrelated levels can fit an energy so far under their spread by chance.", "Without the coupling, the valence edge isn't a threefold level that lies clear of the other bands, so it gets no split-off energy.", "Spins at the valence edge: the band's two branches lie within 1 meV of each other. Near A they have no splitting that is linear in k, or one with a coefficient under 0.05 eV Å.", "Spins at the conduction edge: the band's two branches lie 7.9 meV apart. The edge lies 0.103 Å⁻¹ from L, where time reversal makes them meet, and 1.4 meV lower than the band there. Near L they have no splitting that is linear in k, or one with a coefficient under 0.05 eV Å. The fit gives about 0.046, which is too small to be resolved here."]}, "run_times": {"this_property": ["r²SCAN+SOC single point with band energies (9 atoms, 4×4×4 k-mesh, with a search for the band edges over many further k-points): 19 s on 16 vCPUs (Intel Xeon)."]}}